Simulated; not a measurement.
{"formula": "Hg4Te3S", "space_group": "P-4m2", "property": "vacancy", "of": {"defect": "S vacancy", "charge": 0}, "method": {"name": "r²SCAN+rVV10 supercell, relaxed in a fixed cell", "program": "dft", "known_error": "In 25 pure metals the vacancy's energy was 0.3 eV from the measured one on average and up to 1.1 eV off; no alloy or metallic compound was checked, and of magnetic compounds only two oxides, whose O vacancies were 0.3 and 0.9 eV too high."}, "notes": ["The values leave out spin–orbit coupling."], "caution": "The crystal's structure or ground state is in some doubt; see the notes after the results.", "structure": {"cell": {"a": 4.521, "c": 12.639}, "sites": [["Hg", "2g", 0, 0.5, 0.1328], ["Hg", "2g", 0, 0.5, 0.6036], ["Te", "1a", 0, 0, 0], ["Te", "2f", 0.5, 0.5, 0.2648], ["S", "1d", 0, 0, 0.5]], "relaxed_in": "r²SCAN+rVV10", "starting_structure": "a calculated one, made by putting other elements into a structure from the Materials Project or the Crystallography Open Database and relaxing it with the learned potential PET-OMat"}, "values": {"formation_energy_with_its_atom_put_in_its_element_eV": null, "element_as": null, "change_of_net_moment_muB": null}, "ground_state": {"method": "r²SCAN+rVV10", "program": "dft", "energy_above_hull_meV_per_atom": 30, "magnetic_order": "none"}, "notes_on_the_results": {"notes": ["Its energy isn't settled. Of the 31 atoms over 5.2 Å away, it moves 4 by more than the 0.5 Å that is allowed. The largest such move is Hg's 0.57 Å, so the supercell may be too small for it, or the crystal unstable. In a supercell of 48 atoms that repeats every 10.1 Å, the calculation gave 0.85 eV for the vacancy, against orthorhombic S₈ (space group Fddd). A lone vacancy's energy in this crystal may be very different, so nothing here counts as a value. A learned potential (PET-OMat) gave DFT its first guess.", "The remaining notes are on the crystal's structure and ground state.", "The ground state's bands, in r²SCAN+rVV10, touch or overlap only slightly, and that functional can close a real gap."]}, "run_times": {"this_property": ["The learned potential PET-OMat, relaxations of a supercell with a vacancy (47 atoms, 1 defect position): 85 s on 16 vCPUs (AMD EPYC).", "r²SCAN+rVV10 relaxation in a fixed cell, 3 runs (12 k-points): from 2.6 min (47 atoms, 8 steps) to 4.5 min (48 atoms, 10 steps) on 16 vCPUs (Intel Xeon), summing to 11 min.", "r²SCAN+rVV10 single point, 2 runs: 46 s (8 atoms, 600 k-points) and 4.0 min (47 atoms, 100 k-points) on 16 vCPUs (AMD EPYC).", "r²SCAN+rVV10 single point (8 atoms, 72 k-points): 31 s on 4 vCPUs (Intel Xeon Platinum 8488C).", "r²SCAN+rVV10 single point (47 atoms, 12 k-points): 5 s on one H100 GPU.", "r²SCAN+rVV10 relaxation in a fixed cell (47 atoms, 12 k-points, 22 steps): 9.7 min on 16 vCPUs (Intel Xeon).", "r²SCAN+rVV10 single point, 3 runs (100 k-points): from 4.1 min (48 atoms) to 8.8 min (47 atoms) on 16 vCPUs (Intel Xeon), summing to 19 min.", "Together these used 12 vCPU-hours and 5 s of an H100.", "Its runs, timed or not, include those on the perfect crystal, but not any shared ones behind its element's energy."]}}